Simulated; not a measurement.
{"formula": "BeZnSi2As4", "space_group": "I-4", "property": "point defect", "of": {"defect": "C on As's site"}, "method": {"name": "r²SCAN supercell at one k-point, searched from several starting structures in PBEsol, corrected for its size, and set against HSE06's band edges", "program": "VASP 6.6.1, with our DFT code for the band edges and the permittivity, and pydefect 0.10.1 for the correction", "known_error": "Twenty-four acceptors' levels were 0.26 eV from measured ones on average, and mostly too deep; formation energies were 0.5 eV off for Schottky and Frenkel pairs, nearly all in halides, and a like calculation of neutral oxygen vacancies was 0.8 eV off."}, "notes": ["Charges from +1 to −1 were calculated, in a supercell of 48 atoms whose images lie 10.2 Å apart. There, at one mean-value k-point, away from Γ, VASP relaxed nine defect structures with PBEsol, and then, with r²SCAN, the best at each charge that the defect held. A relaxation stops, often at its first step in the second functional, once it is predicted to gain under 4 meV more in the first or 8 meV in the second, and that gain is counted. One that runs out of steps may have up to 50 meV left. The size correction (after Kumagai and Oba) uses a static permittivity of 11.5 to 11.7 by axis.", "Only the nearest neighbours are listed, so longer bonds may be left out.", "The remaining notes are on the crystal's structure and ground state.", "The gap in r²SCAN is typically 20 to 30% too narrow, by our tests."], "caution": "Some of these results are doubtful; see the notes after them.", "structure": {"cell": {"a": 5.464, "c": 10.814}, "sites": [["Be", "2a", 0, 0, 0], ["Zn", "2c", 0, 0.5, 0.25], ["Si", "2b", 0, 0, 0.5], ["Si", "2d", 0, 0.5, 0.75], ["As", "8g", 0.2374, 0.248, 0.8802]], "relaxed_in": "r²SCAN", "starting_structure": "a calculated one from the Open Quantum Materials Database"}, "values": {"host_band_gap_eV": 1.76, "stable_charges": [0, -1], "transition_levels": [{"charges": "0/-1", "above_valence_band_eV": 0.05, "below_conduction_band_eV": 1.71, "kind": "shallow acceptor"}], "formation_energy_with_fermi_level_at_valence_band_top_eV": {"0": 2.46, "-1": 2.51}, "formation_energy_with_fermi_level_in_mid_gap_eV": 1.63, "growth_for_these_energies": {"favours_the_defect": "most", "chemical_potentials_from_elements_at_0_K_eV": {"C": -0.15, "As": -0.19}, "in_equilibrium_with": ["the phases into which the crystal would decompose, in its place", "solid BeSiAs₂ from the Materials Project", "solid ZnSiAs₂ from the Materials Project", "solid ZnAs₂ from the Materials Project", "solid Be₂C from the Materials Project", "solid SiC from the Materials Project"]}}, "ground_state": {"method": "r²SCAN", "program": "our DFT code", "energy_above_hull_meV_per_atom": 10, "magnetic_order": "none"}, "notes_on_the_results": {"notes": ["Aligned by the mean electrostatic potential, HSE06's valence-band top lies 0.23 eV below r²SCAN's, and its conduction-band bottom 0.12 eV above r²SCAN's, whose gap is 1.42 eV with the supercell's settings. Unless it is said below, a deep level stays put while those edges move, so its depth changes by that edge's shift.", "The level (0/−1) is shallow: no deeper state of its hole was found by a search that began in PBEsol, and a hydrogen-like model with a calculated band mass of 0.5 free-electron masses binds it by roughly 0.051 eV.", "At a charge of −1, it has 1 Be at 1.86 Å, 2 Si at 1.88 Å and 1 Zn at 2.09 Å, where As had 1 Be at 2.28 Å, 2 Si at 2.37 Å and 1 Zn at 2.42 Å.", "These energies put the crystal 10 meV per atom above its competing phases of other formulas, which is within the functional's error, so it is taken as level with them, which narrows the chemical potentials' range or fixes them.", "With the Fermi level at the valence-band top, the formation energy is 4.50 eV at a charge of +1. By these runs that charge is never stable, and in a larger cell the defect may not keep it."]}, "run_times": {"this_property": ["Our DFT code, r²SCAN single point (8 atoms, 75 k-points): 8 s on 4 vCPUs (AMD EPYC).", "Our DFT code, HSE06 single point with band energies (8 atoms, 5×5×5 k-mesh, bands at 4 k-points): 80 s on 16 vCPUs (AMD EPYC).", "Our DFT code, r²SCAN single point with band energies (8 atoms, 128 k-points, bands at 4 k-points): 11 s on 4 vCPUs (AMD EPYC).", "Our DFT code, r²SCAN DFPT Γ-point phonons, permittivity and Born charges with their ground state (8 atoms, 128 k-points, 432-point k-mesh for the density and further k-points of its own for the field's response): 55 s on 16 vCPUs (AMD EPYC).", "pydefect, finite-size charge corrections, 8 runs: 2 to 3 s each on 4 vCPUs (AMD EPYC), summing to 23 s.", "Its runs, timed or not, include those on the perfect crystal, and any on an element, but not those behind its hull of competing phases."]}}